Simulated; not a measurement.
{"formula": "La2Pt4AuAl3", "space_group": "P-4m2", "property": "optical response and colour of a metal", "method": {"name": "r²SCAN", "program": "dft", "known_error": "In our tests on 21 metals, its reflectance near 633 nm missed the measured one by 4 percentage points in the median, but by 19 to 28 in copper, TiN and AuAl₂, and in an earlier test by 38 in VN."}, "notes": ["The spectrum is that of independent particles, without local fields or spin–orbit coupling. The free electrons' damping isn't calculated, but taken as 0.1 eV. The transitions between bands are smeared by 0.1 eV, and their lifetimes, which would smooth peaks and dips, are left out.", "A reflectance is a flat surface's at normal incidence, and the colour is that of its mirror reflection in daylight. They and ε are means over polarisations. The film is free-standing and has that mean ε, and the sunlight is AM1.5G. The sphere is far smaller than the wavelength, and a value for a range is a mean over photon energy. The dip is the lowest clear local minimum from 390 to 750 nm, and its place is only rough.", "r²SCAN misplaces the f levels of La, so the transitions from or to them are unreliable.", "The lowest plasmon is taken as the first energy at which ε₁ rises through zero with an ε₂ under 2, or under 5 if that zero is sharp. The strongest peak of energy loss can lie far higher. Over 8 eV ε₁ often grazes zero, so the plasmon can be many eV wide, and another zero could have counted. Its energy hasn't been tested against measurement."], "structure": {"cell": {"a": 4.172, "c": 11.329}, "sites": [["La", "2g", 0, 0.5, 0.2554], ["Pt", "1a", 0, 0, 0], ["Pt", "1b", 0.5, 0.5, 0], ["Pt", "2g", 0, 0.5, 0.6591], ["Au", "1c", 0.5, 0.5, 0.5], ["Al", "1d", 0, 0, 0.5], ["Al", "2g", 0, 0.5, 0.8784]], "relaxed_in": "r²SCAN", "starting_structure": "a calculated one from the Alexandria database"}, "values": {"unscreened_plasma_energy_of_free_electrons_eV": 3.81, "least_unscreened_plasma_energy_over_polarisations_eV": 3.11, "polarisation_of_plasmon_and_onset": "across c", "lowest_plasmon_eV": 13.08, "interband_onset_eV": null, "reflectance_percent": {"450 nm": 40, "550 nm": 49, "633 nm": 57, "650 nm": 58}, "permittivity_at_633_nm": {"ε1": -5.4, "ε2": 14}, "dip_in_reflectance": {"wavelength_nm": 460, "reflectance_percent": 39}, "interband_ε2": {"0.5 eV": 108, "0.75 eV": 63, "1 eV": 39, "1.25 eV": 25, "1.5 eV": 19, "2 eV": 14, "3 eV": 13, "5 eV": 7.6}, "plasmonic_quality_−ε1/ε2_at_633_nm": 0.38, "colour_CIELAB": {"L*": 76, "a*": 5, "b*": 10, "C*": 11}, "sunlight_absorbed_by_an_opaque_piece_percent": 39, "daylight_through_a_10_nm_film_percent": 36, "width_of_hyperbolic_range_eV": 0.0, "absorption_of_a_small_sphere_in_water_um2_per_um3": {"400 to 700 nm": 20, "700 to 1350 nm": 5.7}, "mean_interband_ε2_from_800_to_2500_nm": 46}, "ground_state": {"method": "r²SCAN", "program": "dft", "energy_above_hull_meV_per_atom": 66, "magnetic_order": "none"}, "notes_on_the_results": {"notes": ["The free electrons' plasma energy is 3.81 eV (4.1 across c and 3.1 along c). The plasmon is given for light polarised across c, where the crystal conducts best. That polarisation's ε₁ first rises through zero at 2.62 eV, but with an ε₂ of 10 that is too damped to count as a plasmon. The lowest zero that is sharp, or has little loss, is the plasmon at 13.08 eV.", "Up to 8 eV, the mean ε₂ of the transitions between bands has a local peak of 13 at 3.0 eV. For light polarised across c, the ε₂ of the transitions between bands is already over 1 at 0.3 eV, the lowest energy that is looked at, so no onset is given. A clear window, in which it stays under 1 just above the plasmon, is looked for only where the plasmon lies under 5 eV.", "Between 0.5 and 5 eV, a small sphere of it in water absorbs with its most prominent peak at 2.52 eV, where its cross-section for each volume is 24 μm² per μm³ and ε is −1.8 + 10i for the polarisation that absorbs most. By 5 eV that cross-section has risen further, to 63. The sphere's plasmon needs ε₁ near −3.5 and a small ε₂.", "From 3.36 eV to 4.40 eV, ε₁ is negative for one polarisation and positive for another, and that is the widest of several such stretches. But to count as hyperbolic it has to be larger in size than ε₂ in both, and no such range is 0.05 eV wide. Within that stretch it comes nearest at 3.56 eV, where ε is −2.1 + 9.0i across c and 1.9 + 8.0i along c."]}, "run_times": {"this_property": ["r²SCAN single point with independent-particle optics (10 atoms, 288 k-points, 165 bands, k·p interpolation between the k-points): 2.8 min on 4 vCPUs (AMD EPYC)."]}}